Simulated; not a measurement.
{"formula": "BiSiF7", "space_group": "P2_1", "property": "elastic stiffness", "method": {"name": "r²SCAN, from the stresses under strains of about 1% with the atoms relaxed, at 0 K", "program": "dft", "known_error": "In our tests of r²SCAN on semiconductors and insulators without moments, the bulk modulus was typically 6% from the measured one (167 crystals), and the shear modulus 4%, mostly too high (57)."}, "notes": ["The constants are the independent ones, in Voigt's notation, with x along a and y in the plane of a and b.", "The first three moduli are a polycrystal's, as Hill's means of Reuss's and Voigt's bounds, and they give the sound speeds and the Debye temperature. The hydrostatic bulk modulus is a single crystal's, in the limit of zero pressure. The minimum conductivity is Cahill's estimate of what vibrations alone would carry in the same solid fully disordered, at high temperature, and isn't the crystal's.", "An elastically stable crystal can still have unstable vibrations.", "The values leave out spin–orbit coupling.", "The remaining notes are on the crystal's structure and ground state.", "Without spin–orbit coupling, the gap in r²SCAN of a compound of Pb, Bi or Po can be far wider than the real one, as it is in PbTe and Bi₂Te₃.", "With spin–orbit coupling a gap in r²SCAN is usually too narrow, so it needn't be nearer the real one than the gap without."], "caution": "Some of these results are doubtful; see the notes after them.", "structure": {"cell": {"a": 5.915, "b": 5.185, "c": 7.864, "beta": 100.4}, "sites": [["Bi", "2a", 0.1689, 0, 0.1841], ["Si", "2a", 0.2996, 0.0233, 0.7174], ["F", "2a", 0.0681, 0.8357, 0.7176], ["F", "2a", 0.1031, 0.6301, 0.0387], ["F", "2a", 0.127, 0.2921, 0.7105], ["F", "2a", 0.2535, 0.0156, 0.5013], ["F", "2a", 0.3488, 0.0452, 0.9386], ["F", "2a", 0.4739, 0.7227, 0.2852], ["F", "2a", 0.4752, 0.7674, 0.732]], "relaxed_in": "r²SCAN", "starting_structure": "a guess, made by putting other elements into another crystal's structure, and relaxing or resizing it with learned potentials"}, "values": {"bulk_modulus_GPa": 48.4, "shear_modulus_GPa": 31.4, "young_modulus_GPa": 77.5, "poisson_ratio": 0.23, "elastically_stable": true, "elastic_constants_GPa": {"C11": 70.3, "C12": 36.0, "C13": 42.4, "C22": 60.0, "C23": 19.6, "C33": 140, "C44": 25.7, "C55": 33.8, "C66": 65.4, "C15": 11.0, "C25": 8.7, "C35": -6.8, "C46": 0.4}, "density_g_per_cm3": 5.18, "hydrostatic_bulk_modulus_GPa": 45.1, "bulk_modulus_bounds_GPa": [45.1, 51.8], "shear_modulus_bounds_GPa": [26.4, 36.4], "universal_anisotropy_index": 2.1, "bulk_over_shear_modulus": 1.54, "young_moduli_along_x_y_z_GPa": [39.6, 41.3, 108], "linear_compressibilities_along_x_y_z_per_TPa": [6.79, 12.2, 3.15], "longitudinal_sound_speed_km_per_s": 4.17, "transverse_sound_speed_km_per_s": 2.46, "mean_sound_speed_km_per_s": 2.73, "debye_temperature_K": 344, "minimum_lattice_thermal_conductivity_W_per_m_K": 0.91}, "ground_state": {"method": "r²SCAN", "program": "dft", "energy_above_hull_meV_per_atom": 0, "magnetic_order": "none"}, "notes_on_the_results": {"notes": ["The crystal is so anisotropic that its polycrystal's shear modulus, and what follows from that, is only a rough guide."]}, "run_times": {"this_property": ["r²SCAN relaxation in a fixed cell for the elastic constants, 9 runs (18 atoms, 72 k-points): from 12 s (3 steps) to 29 s (5 steps) on 16 vCPUs (AMD EPYC), summing to 3.3 min."]}}